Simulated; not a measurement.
{"material": "amorphous As₃₀Te₂₆S₂₄Se₂₀", "nominal_atomic_percent": {"As": 30.0, "S": 24.0, "Se": 20.0, "Te": 26.0}, "how_its_cells_were_made": "A learned potential (a NEP) cooled 6 melts of about 100 atoms (starting temperature 1200 K) at 0.7 K/ps, under 0.3 GPa, and another, PET-MAD, annealed them. VASP, in r²SCAN+rVV10 without spin, then relaxed each glass's atoms and volume at 0 K. The melts were cooled under a load, which was chosen to bring six trial glasses near their measured densities. So fast a quench leaves more disorder than a real glass has, and the composition may really crystallise or unmix.", "cells": 6, "density": {"method": "The volume that VASP's r²SCAN+rVV10 gave after the learned potential's quench.", "known_error": "It was about 4% under the measured density in 32 chalcogenide glasses and films.", "g_per_cm3": 4.4}, "thermal_conductivity": {"method": "Calculated by the harmonic theory of Allen and Feldman, in r²SCAN+rVV10 without spin, by our plane-wave PAW DFT code. That relaxed each cell's atoms again at its volume, to 0.003 eV/Å, and found its force constants by perturbation theory, at 300 eV and Γ. They were interpolated to 4×4×4 wavevectors, with the long-ranged forces of the Born charges. Those forces are left out in cell 2, where the filled and empty levels at that k-point, which may be a defect's, lie within 0.5 eV, and the levels there are smeared by 0.05 eV. A mode's diffusivity sums its couplings to the others by the heat flux, and we gave that sum's delta function a Gaussian's standard deviation of 0.39 to 0.4 meV, which is four spacings of the lower half of the modes. The modes have Bose–Einstein statistics, and the structure is frozen at every temperature. Anharmonicity, the long free paths of sound waves, any electrons' heat and a film's interfaces are left out.", "known_error": "It usually reads low, and it failed its check on changes. For about 35 chalcogenide glasses and films at room temperature, it gave a median of about 0.75 of the measured value, and 0.6 to 1.15 for eight in ten. Most bulk selenides read about 0.7, as did Ge₂Sb₂Te₅, the best-measured film, while one laboratory's films and two Te-rich glasses mostly read high. It followed the changes among bulk Ge–Ga–Se glasses, but among like tellurides it did worse than assuming none. Other temperatures are unchecked, and many such glasses soften or crystallise below 600 K.", "numerical_tests": "In tests on about ten chalcogenide cells, another k-point moved the value at 300 K by up to 4%, and the recommended 500 eV by about 1% at most. Leaving out the Born charges' forces lowered it by 2 to 6%. VASP's force constants, with our own sum, gave 7% more in one cell. Twice the atoms moved GeSe₂'s by −1 ± 3%.", "cautions": ["Some of these results are doubtful; see the notes after them."], "at_300_k_w_per_m_k": 0.14, "its_standard_error_over_the_cells": 0.002, "by_cell_at_300_k_w_per_m_k": {"1": 0.149, "2": 0.135, "3": 0.138, "4": 0.143, "5": 0.134, "6": 0.143}, "thermal_diffusivity_at_300_k_mm2_per_s": 0.107, "by_temperature_w_per_m_k": {"100 K": 0.129, "150 K": 0.135, "200 K": 0.138, "250 K": 0.139, "300 K": 0.14, "400 K": 0.141, "500 K": 0.142, "600 K": 0.142}, "notes_on_the_results": {"cautions": ["In cells 1 and 4, some interpolated modes away from Γ are imaginary, and are left out."]}}, "minimum_thermal_conductivity": {"method": "Cahill and Pohl's formula, for comparison, with the speeds of sound from Voigt's averages of VASP's r²SCAN+rVV10 elastic constants. For those a learned potential proposed how the ions follow a strain.", "known_error": "It reads high. For about 35 chalcogenides, the value at 300 K was a median 1.3 times the measured one, and 1.1 to 2.1 for eight in ten. Such cells' Young's moduli average about 14% under the measured ones, so the speeds are probably a little low.", "longitudinal_and_transverse_speeds_km_per_s": [2.26, 1.2], "at_300_k_w_per_m_k": 0.27, "at_high_temperature_w_per_m_k": 0.27}, "thermodynamics": {"method": "Our harmonic sums over the same r²SCAN+rVV10 modes of our DFT code, at constant volume.", "known_error": "They weren't checked against measurements. They leave out anharmonicity, expansion, the glass transition and the configurational entropy.", "heat_capacity_j_per_g_k": {"100 K": 0.217, "150 K": 0.257, "200 K": 0.278, "250 K": 0.29, "300 K": 0.297, "400 K": 0.305, "500 K": 0.308, "600 K": 0.31}, "vibrational_entropy_at_300_k_j_per_k_and_mole_of_atoms": 41.6, "zero_point_energy_mev_per_atom": 27.5}, "vibrations": {"method": "Our sums over the same harmonic r²SCAN+rVV10 modes and Allen–Feldman diffusivities of our DFT code, with the cells pooled. A participation ratio is 1 where all atoms share a mode's energy equally.", "known_error": "They weren't checked against measurements. In four cells of various glasses, VASP's wavenumbers agreed within about 5 cm⁻¹ (root mean square). So small a cell describes the lowest band poorly, and overstates a localised mode's participation ratio.", "columns": ["per cent of the modes", "their mean diffusivity in mm²/s", "per cent of the conductivity at 300 K", "their mean participation ratio at Γ", "per cent of the infrared intensity at Γ, by the Born charges of cells 1, 3, 4, 5 and 6"], "by_wavenumber_per_cm": {"0 to 20": [3.0, 0.435, 13.0, 0.36, 0.5], "20 to 40": [9.7, 0.281, 26.9, 0.41, 1.3], "40 to 60": [11.3, 0.197, 21.8, 0.43, 2.5], "60 to 80": [10.7, 0.148, 15.5, 0.42, 3.1], "80 to 100": [9.2, 0.108, 9.6, 0.37, 3.8], "100 to 120": [6.7, 0.064, 4.1, 0.28, 3.2], "120 to 140": [5.1, 0.04, 1.9, 0.2, 3.4], "140 to 160": [5.3, 0.032, 1.6, 0.14, 4.8], "160 to 180": [5.7, 0.022, 1.2, 0.12, 4.7], "180 to 200": [4.6, 0.018, 0.8, 0.09, 5.7], "200 to 220": [4.5, 0.02, 0.8, 0.09, 8.7], "220 to 240": [4.0, 0.015, 0.6, 0.08, 6.3], "240 to 260": [3.7, 0.013, 0.4, 0.06, 6.9], "260 to 280": [2.1, 0.011, 0.2, 0.05, 3.4], "280 to 300": [1.6, 0.011, 0.1, 0.04, 6.9], "300 to 320": [2.8, 0.022, 0.5, 0.07, 12.8], "320 to 340": [3.3, 0.015, 0.4, 0.06, 8.6], "340 to 360": [3.3, 0.016, 0.4, 0.06, 8.0], "360 to 380": [2.9, 0.011, 0.2, 0.05, 4.1], "380 to 400": [0.8, 0.003, 0.0, 0.03, 1.3]}}, "dielectric_response": {"method": "Perturbation theory in r²SCAN+rVV10 by our DFT code, on one shifted k-point, with the ions' part from the harmonic modes at Γ. One soft mode can dominate that part in a cell, so these are medians over cells 1, 3, 4, 5 and 6.", "known_error": "These weren't checked against measurements, and defect levels in a quenched cell's gap can inflate them. In 99 chalcogenide cells the electronic constant was a median 6% above that of a method in VASP, and the static one 9%. In cells 1 and 3, the program warned that the k-points may be too few for this response.", "electronic_dielectric_constant": 10.3, "static_dielectric_constant": 18.7, "mean_born_charges_e": {"As": 1.92, "S": -1.53, "Se": -1.17, "Te": 0.15}}, "run_times": ["r²SCAN+rVV10 relaxation, perturbation theory with a field and Allen–Feldman sums in our DFT code, 5 runs (100 atoms): 910 to 1,153 s each on 16 vCPUs (AMD EPYC).", "r²SCAN+rVV10 relaxation, perturbation theory and Allen–Feldman sums in our DFT code (100 atoms): 870 s on 16 vCPUs (AMD EPYC)."]}